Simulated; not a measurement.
{"formula": "MnRhCuAu", "space_group": "I-4m2", "property": "orbital make-up of the electronic states", "method": {"name": "r²SCAN, with Löwdin's projections of the states", "program": "our DFT code", "known_error": "In our tests on 61 crystals, our DFT code and VASP agreed within 0.05 eV on a centre and 1 point on a share nine times in ten, but another choice of orbitals often changes a share by 10 to 60% of itself, and typically moves a centre by 0.1 eV, or by 0.3 for an early metal's d and 0.7 for a metal's p."}, "notes": ["Our DFT code projects the states on free atoms' orbitals, made orthogonal by Löwdin's method, and our own script averages over energy, so counts and shares are approximate.", "A shell's centre is the mean energy of the middle 80% of its filled states, over all its element's atoms, and its marks are the means around their 10% and 90% points. Its count includes its share of the bonds, so a formally empty shell has one too.", "Energies are from the Fermi level, and states are counted down to −12 eV. A shell may have gaps between its marks, so its centre is a mean and needn't be a level. Weight in a distant band can pull a mark far out, and the centre too.", "Densities of states are of both spins, and are converged to about 5%, except beside narrow peaks and in dips. Those at the Fermi level are averaged over about 0.1 eV, so beside a steep edge they take in its tail.", "The rest of the states lies in shells that aren't named, such as most elements' outer s, or in no orbital, as between the atoms. Most metals' empty p shells aren't projected on, so their neighbours' counts and shares take in part of that weight.", "These states are calculated without spin–orbit coupling, which would split Au 5d.", "The remaining notes are on the crystal's structure and ground state.", "r²SCAN can give a metal moments that are too large, or that the real one lacks, and can choose the wrong order."], "caution": "The crystal's structure or ground state is in some doubt; see the notes after the results.", "structure": {"cell": {"a": 3.985, "c": 7.191}, "sites": [["Mn", "2a", 0, 0, 0], ["Rh", "2c", 0, 0.5, 0.25], ["Cu", "2b", 0, 0, 0.5], ["Au", "2d", 0, 0.5, 0.75]], "relaxed_in": "r²SCAN", "starting_structure": "a calculated one from the Open Quantum Materials Database"}, "values": {"filled_shells": {"Mn 3d": {"electrons_per_atom": 5.5, "centre_eV": -2.9, "lower_mark_eV": -5.2, "upper_mark_eV": -1.0}, "Rh 4d": {"electrons_per_atom": 8.6, "centre_eV": -1.95, "lower_mark_eV": -4.8, "upper_mark_eV": -0.5}, "Cu 3d": {"electrons_per_atom": 9.8, "centre_eV": -2.44, "lower_mark_eV": -4.0, "upper_mark_eV": -1.1}, "Au 5d": {"electrons_per_atom": 9.7, "centre_eV": -5.04, "lower_mark_eV": -6.0, "upper_mark_eV": -2.2}}, "states_at_the_fermi_level_per_eV_per_atom": 0.56, "mean_states_per_eV_per_atom_in_ranges_from_the_fermi_level": {"−1.5 to 0 eV": 1.25, "−0.3 to 0 eV": 0.53, "0 to 0.3 eV": 0.43, "0 to 1.5 eV": 0.33}, "shares_at_the_fermi_level_percent": {"Rh 4d": 40, "Mn 3d": 17, "Cu 3d": 8, "Au 5d": 5, "the rest": 30}, "states_at_the_fermi_level_per_eV_per_atom_of_its_element": {"Mn 3d": 0.38, "Rh 4d": 0.89, "Cu 3d": 0.18, "Au 5d": 0.12}}, "ground_state": {"method": "r²SCAN", "program": "our DFT code", "energy_above_hull_meV_per_atom": 34, "magnetic_order": "antiferromagnetic"}, "notes_on_the_results": {"notes": ["Within 1.5 eV of the Fermi level the density of states, per eV and atom and averaged over about 0.1 eV, is highest (1.81) at −1.05 eV. Within 1.5 eV of the Fermi level it is lowest (0.24) at +0.50 eV.", "The remaining notes are on the crystal's structure and ground state.", "The crystal's relaxation began in space group F-43m with 4 atoms in the primitive cell, and didn't keep that symmetry.", "Against the structure on which the magnetic orders were first compared, the lowest one's relaxation strains the crystal by up to 16.3%."]}, "run_times": {"this_property": ["Our DFT code, r²SCAN single point with density of states (16 atoms, 243 k-points, 1,445-point k-mesh for the density of states, spin-polarised): 2.4 min on 16 vCPUs (Intel Xeon)."]}}